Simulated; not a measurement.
{"formula": "PdGeS3", "space_group": "C2/m", "property": "point defect", "of": {"defect": "interstitial H"}, "method": {"name": "DD-RSH-CAM supercell at one k-point, with the atoms held where r²SCAN+rVV10 left them after a search in PBEsol, and corrected for its size", "program": "VASP 6.6.1, with our DFT code for the band gap and the permittivities, and pydefect 0.10.1 for the correction", "known_error": "This sort of defect wasn't checked systematically, but donors' levels deeper than 0.1 eV were 0.4 eV from measured ones on average, and anion vacancies' 0.2 eV."}, "notes": ["Charges from +1 to −1 were calculated, in a supercell of 50 atoms whose images lie 9.9 Å apart. There, at one mean-value k-point, away from Γ, VASP relaxed twelve defect structures with PBEsol, and then, with r²SCAN+rVV10, the best at each charge that the defect held. A relaxation stops, often at its first step in the second functional, once it is predicted to gain under 4 meV more in the first or 8 meV in the second, and that gain is counted. One that runs out of steps may have up to 50 meV left. The size correction (after Kumagai and Oba) uses a static permittivity of 5.9 to 11.2 by axis.", "VASP then ran DD-RSH-CAM on three of the defect's structures and on the perfect cell, with the atoms held. Those are the states that were stable in r²SCAN or might become so, and the hybrid hasn't tested any other charge. The valence-band top is the perfect cell's highest level, moved by r²SCAN's step from its k-point to the true top, and the gap of 2.7 eV is DD-RSH-CAM's by our DFT code. DD-RSH-CAM's share of exact exchange falls from 100% at short range to 14% at long range, which is the inverse of the crystal's electronic permittivity, and is half way between at 0.4 Å. Where a band edge is made of d levels whose shell isn't full, DD-RSH-CAM's gap can be far too wide: by 1 to 3 eV in the monoxides from MnO to NiO (Liu et al., 2020, J. Phys.: Condens. Matter 32, 015502). In our tests it is 0.7 eV too wide in TiO₂, whose shell is empty, and in LiCoO₂, whose cobalt has no moment, it is 6.5 eV where HSE06 gives 4.2.", "Only its likeliest places were calculated, so a lower one may have been missed. Only the nearest neighbours are listed, so longer bonds may be left out.", "The remaining notes are on the crystal's structure and ground state.", "The gap in r²SCAN+rVV10 is typically 20 to 30% too narrow, by our tests."], "caution": "Some of these results are doubtful; see the notes after them.", "structure": {"cell": {"a": 14.185, "b": 3.462, "c": 9.102, "beta": 106.76}, "sites": [["Pd", "4i", 0.1137, 0, 0.4724], ["Ge", "4i", 0.4145, 0, 0.1917], ["S", "4i", 0.1289, 0, 0.9679], ["S", "4i", 0.3227, 0, 0.3543], ["S", "4i", 0.4221, 0, 0.7073]], "relaxed_in": "r²SCAN+rVV10", "starting_structure": "a calculated one from the Materials Project"}, "values": {"host_band_gap_eV": 2.73, "stable_charges": [1, 0, -1], "transition_levels": [{"charges": "+1/0", "above_valence_band_eV": 2.23, "below_conduction_band_eV": 0.5}, {"charges": "0/-1", "above_valence_band_eV": 2.24, "below_conduction_band_eV": 0.5}]}, "ground_state": {"method": "r²SCAN+rVV10", "program": "our DFT code", "energy_above_hull_meV_per_atom": 0, "magnetic_order": "none"}, "notes_on_the_results": {"notes": ["As the Fermi level rises through the gap, the defect's charge goes from +1 to 0, then −1. (+1/0) lies 2.23 eV above the valence-band top and 0.50 eV below the conduction-band bottom. (0/−1) lies 2.24 eV above the valence-band top and 0.50 eV below the conduction-band bottom.", "Counting from the valence-band top, the study from r²SCAN+rVV10's energies, in HSE06's gap of 2.2 eV, has (+1/−1) at 1.89 eV. That puts (+1/−1) 0.34 eV below HSE06's conduction-band bottom.", "At a charge of +1, it has 1 S at 1.41 Å. At a charge of 0, with one unpaired electron and 70% of the atoms' spin on one Pd, it has 1 S at 1.39 Å. At a charge of −1, it has 1 S at 1.37 Å.", "The charge 0 is stable by only 0.01 eV, which is within this method's error, so it may not be stable at all."]}, "run_times": {"this_property": ["Our DFT code, r²SCAN DFPT permittivity and Born charges with their ground state (10 atoms, 81 k-points, 192-point k-mesh for the density and further k-points of its own for the field's response): 35 s on 16 vCPUs (AMD EPYC).", "Our DFT code, RPA@r²SCAN dielectric matrix at one q-point with its ground state (10 atoms, 3 k-points, 893 empty bands, 150 eV screening cutoff): 16 s on 16 vCPUs (AMD EPYC).", "Our DFT code, DD-RSH-CAM single point (10 atoms, 81 k-points): 1.8 min on 16 vCPUs (AMD EPYC).", "Our DFT code, DD-RSH-CAM's screened stand-in single point with band energies (10 atoms, 81 k-points, bands at 5 k-points): 2.1 min on 16 vCPUs (AMD EPYC).", "Our DFT code, r²SCAN single point, 2 runs (10 atoms): 12 s (60 k-points) and 22 s (225 k-points) on 4 vCPUs (AMD EPYC).", "Our DFT code, r²SCAN single point with band energies (10 atoms, 60 k-points, bands at 104 k-points): 7 s on 16 vCPUs (AMD EPYC).", "Our DFT code, r²SCAN single point with band energies, 3 runs (10 atoms): from 9 s (96 k-points, bands at 4 k-points) to 12 s (60 k-points, bands at 52 k-points) on 4 vCPUs (AMD EPYC), summing to 33 s.", "Our DFT code, HSE06 single point with band energies (10 atoms, 81 k-points, bands at 5 k-points): 1.8 min on 16 vCPUs (AMD EPYC).", "Our DFT code, r²SCAN DFPT Γ-point phonons, permittivity and Born charges with their ground state (10 atoms, 81 k-points, 192-point k-mesh for the density and further k-points of its own for the field's response): 65 s on 16 vCPUs (AMD EPYC).", "pydefect, finite-size charge corrections, 18 runs: 2 to 5 s each on 4 vCPUs, summing to 55 s.", "Its runs, timed or not, include those on the perfect crystal, and the semilocal search for the defect's structures."]}}